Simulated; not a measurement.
{"formula": "YVO3", "space_group": "Imma", "property": "electric field gradients and quadrupole couplings", "method": {"name": "r²SCAN+U (U = 1 eV on V)", "program": "dft", "known_error": "In our tests on 74 crystals, none a known magnet or with a U, 83 quadrupole couplings lay typically 10% from the measured ones, but small ones can be far off, and in four salts with nearly degenerate d orbitals Fe's Mössbauer splittings were mostly 1.6 to 3 times too large."}, "notes": ["The gradients are for atoms at rest. Vzz is the tensor's principal value of largest size. A coupling is the size of eQVzz/h, for the isotope's tabulated quadrupole moment Q (Stone, IAEA, INDC(NDS)-0833, 2021). A site's number counts its element's sites in the structure's order.", "The gradients are those of the magnetic state, whose order, uneven filling of the orbitals or slight distortion can give a site a gradient or an asymmetry that the structure's symmetry forbids. Where it makes a site's atoms differ, the largest is given. An NQR line leaves out the hyperfine field of that order, which would split it.", "The remaining notes are on the crystal's structure and ground state.", "In our tests on oxides, the gap in r²SCAN with a U missed measured ones by 0.5 eV on average, and was about as often too wide as too narrow.", "r²SCAN+U can choose the wrong magnetic order, or give one to a crystal that really has none.", "With a U, an order of the d orbitals can distort a crystal far more than it really does."], "caution": "The crystal's structure or ground state is in some doubt; see the notes after the results.", "structure": {"cell": {"a": 5.343, "b": 7.89, "c": 5.389}, "sites": [["Y", "4e", 0, 0.25, 0.4794], ["V", "4a", 0, 0, 0], ["O", "4e", 0, 0.25, 0.8857], ["O", "8g", 0.25, 0.0664, 0.25]], "relaxed_in": "r²SCAN+U (U = 1 eV on V)", "starting_structure": "a calculated one from the Open Quantum Materials Database"}, "values": {"sites": {"Y": {"Vzz_1e21_V_per_m2": -10.5, "asymmetry": 0.61}, "V": {"Vzz_1e21_V_per_m2": -5.73, "asymmetry": 0.7, "Vzz_axis": "at 71° to its shortest bond (to O)", "isotope": "51V", "quadrupole_coupling_size_MHz": 7.2, "highest_NQR_line_MHz": 1.46}, "O1": {"Vzz_1e21_V_per_m2": 3.42, "asymmetry": 0.45, "isotope": "17O", "quadrupole_coupling_size_MHz": 2.11, "highest_NQR_line_MHz": 0.611}, "O2": {"Vzz_1e21_V_per_m2": -1.28, "asymmetry": 0.75, "isotope": "17O", "quadrupole_coupling_size_MHz": 0.794, "highest_NQR_line_MHz": 0.219}}}, "ground_state": {"method": "r²SCAN+U", "program": "dft", "energy_above_hull_meV_per_atom": 60, "magnetic_order": "antiferromagnetic"}, "notes_on_the_results": {"notes": ["By Löwdin's projections, V's d orbitals hold 3.32 electrons, and dxy + dx²−y² − (dxz + dyz)/2 − dz² is −0.55, with z along the axis of Vzz. These counts move charge from anions to cations, so they compare only between sites with like neighbours, and to about 0.03 electron. A positive imbalance makes Vzz more positive, but uneven p orbitals, which aren't counted, often outweigh it.", "The remaining notes are on the crystal's structure and ground state.", "The crystal's relaxation began in space group R-3c with 10 atoms in the primitive cell, and didn't keep that symmetry.", "The crystal lies 60 meV per atom above another structure of this formula, a measured one (COD 1531189) in space group Pnma.", "The electrons with a U may settle in several states, and this is the lowest that a search found in this cell."]}, "run_times": {"this_property": ["r²SCAN+U single point with electric field gradients (20 atoms, 192 k-points, spin-polarised): 16 s on 16 vCPUs (AMD EPYC).", "r²SCAN+U single point (20 atoms, 192 k-points, spin-polarised): 30 s on 16 vCPUs (AMD EPYC).", "Together these used 12 vCPU-minutes."]}}